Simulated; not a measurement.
{"formula": "ZrIr5", "space_group": "Cmmm", "property": "orbital make-up of the electronic states", "method": {"name": "r²SCAN, with Löwdin's projections of the states", "program": "our DFT code", "known_error": "In our tests on 61 crystals, our DFT code and VASP agreed within 0.05 eV on a centre and 1 point on a share nine times in ten, but another choice of orbitals often changes a share by 10 to 60% of itself, and typically moves a centre by 0.1 eV, or by 0.3 for an early metal's d and 0.7 for a metal's p."}, "notes": ["Our DFT code projects the states on free atoms' orbitals, made orthogonal by Löwdin's method, and our own script averages over energy, so counts and shares are approximate.", "A shell's centre is the mean energy of the middle 80% of its filled states, over all its element's atoms, and its marks are the means around their 10% and 90% points. Its count includes its share of the bonds, so a formally empty shell has one too.", "Energies are from the Fermi level, and states are counted down to −12 eV, or −17 for Zr 4d. A shell may have gaps between its marks, so its centre is a mean and needn't be a level. Weight in a distant band can pull a mark far out, and the centre too.", "Densities of states are of both spins, and are converged to about 5%, except beside narrow peaks and in dips. Those at the Fermi level are averaged over about 0.1 eV, so beside a steep edge they take in its tail.", "The rest of the states lies in shells that aren't named, such as most elements' outer s, or in no orbital, as between the atoms. Most metals' empty p shells aren't projected on, so their neighbours' counts and shares take in part of that weight.", "These states are calculated without spin–orbit coupling, which would split Ir 5d."], "structure": {"cell": {"a": 3.913, "b": 11.87, "c": 3.904}, "sites": [["Zr", "2a", 0, 0, 0], ["Ir", "2c", 0.5, 0, 0.5], ["Ir", "4i", 0, 0.3326, 0], ["Ir", "4j", 0, 0.1724, 0.5]], "relaxed_in": "r²SCAN", "starting_structure": "a calculated one from the Alexandria database"}, "values": {"filled_shells": {"Zr 4d": {"electrons_per_atom": 3.1, "centre_eV": -3.41, "lower_mark_eV": -6.3, "upper_mark_eV": -0.9}, "Ir 5d": {"electrons_per_atom": 7.9, "centre_eV": -3.39, "lower_mark_eV": -6.1, "upper_mark_eV": -0.8}}, "states_at_the_fermi_level_per_eV_per_atom": 0.87, "mean_states_per_eV_per_atom_in_ranges_from_the_fermi_level": {"−1.5 to 0 eV": 0.98, "−0.3 to 0 eV": 0.9, "0 to 0.3 eV": 0.73, "0 to 1.5 eV": 0.66}, "shares_at_the_fermi_level_percent": {"Ir 5d": 86, "Zr 4d": 7, "the rest": 7}, "states_at_the_fermi_level_per_eV_per_atom_of_its_element": {"Zr 4d": 0.34, "Ir 5d": 0.9}}, "ground_state": {"method": "r²SCAN", "program": "our DFT code", "energy_above_hull_meV_per_atom": 63, "magnetic_order": "none"}, "notes_on_the_results": {"notes": ["Within 1.5 eV of the Fermi level the density of states, per eV and atom and averaged over about 0.1 eV, is highest (1.20) at −1.40 eV. Within 1.5 eV of the Fermi level it is lowest (0.54) at +0.65 eV."]}, "run_times": {"this_property": ["Our DFT code, r²SCAN single point with density of states (6 atoms, 900 k-points, 5,508-point k-mesh for the density of states): 47 s on 16 vCPUs (Intel Xeon)."]}}